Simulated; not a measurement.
{"formula": "Ti3Pd5", "space_group": "P4/mmm", "property": "electric field gradients and quadrupole couplings", "method": {"name": "r²SCAN", "program": "dft", "known_error": "In our tests on 74 crystals, 83 quadrupole couplings of various elements lay typically 10% from the measured ones, and within 25% four times in five, though small ones can be far off."}, "notes": ["The gradients are for atoms at rest. Vzz is the tensor's principal value of largest size. A coupling is the size of eQVzz/h, for the isotope's tabulated quadrupole moment Q (Stone, IAEA, INDC(NDS)-0833, 2021). A site's number counts its element's sites in the structure's order."], "caution": "Some of these results are doubtful; see the notes after them.", "structure": {"cell": {"a": 3.279, "c": 11.428}, "sites": [["Ti", "1a", 0, 0, 0], ["Ti", "2h", 0.5, 0.5, 0.3629], ["Pd", "1b", 0, 0, 0.5], ["Pd", "2g", 0, 0, 0.2576], ["Pd", "2h", 0.5, 0.5, 0.1196]], "relaxed_in": "r²SCAN", "starting_structure": "a calculated one from the Materials Project"}, "values": {"sites": {"Ti1": {"Vzz_1e21_V_per_m2": 0.79, "asymmetry": 0.0, "Vzz_axis": "along c (towards a neighbouring Pd)", "isotope": "49Ti", "quadrupole_coupling_size_MHz": 4.73, "highest_NQR_line_MHz": 1.01}, "Ti2": {"Vzz_1e21_V_per_m2": 0.73, "asymmetry": 0.0, "Vzz_axis": "along c (towards a neighbouring Pd)", "isotope": "49Ti", "quadrupole_coupling_size_MHz": 4.38, "highest_NQR_line_MHz": 0.939}, "Pd1": {"Vzz_1e21_V_per_m2": null}, "Pd2": {"Vzz_1e21_V_per_m2": null}, "Pd3": {"Vzz_1e21_V_per_m2": null}}}, "ground_state": {"method": "r²SCAN", "program": "dft", "energy_above_hull_meV_per_atom": 0, "magnetic_order": "none"}, "notes_on_the_results": {"notes": ["In 10²¹ V/m², Vzz comes out as −5.98 (asymmetry 0.00) at Pd1, −8.31 (asymmetry 0.00) at Pd2 and −7.5 (asymmetry 0.00) at Pd3. That isn't given as a value, since it's what is left of large parts that cancel, on which our codes have disagreed."]}, "run_times": {"this_property": ["r²SCAN single point with electric field gradients (8 atoms, 3,240 k-points): 12 s on 16 vCPUs (AMD EPYC).", "r²SCAN single point with electric field gradients (8 atoms, 1,536 k-points): 36 s on 4 vCPUs (Intel Xeon).", "Together these used 5.6 vCPU-minutes."]}}